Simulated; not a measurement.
{"formula": "HgGaAlSe2S2", "space_group": "C2", "property": "electric field gradients and quadrupole couplings", "method": {"name": "r²SCAN+rVV10", "program": "dft", "known_error": "These runs use's own PAW data, which differ from the ground state's."}, "notes": ["The gradients are for atoms at rest. Vzz is the tensor's principal value of largest size. A coupling is the size of eQVzz/h, for the isotope's tabulated quadrupole moment Q (Stone, IAEA, INDC(NDS)-0833, 2021).", "Spin–orbit coupling is left out, which can move the gradients at and beside Hg. In our tests it moved some heavy elements' by next to nothing, and Bi's in Bi₂Se₃ by over half.", "We haven't compared a gradient at Hg with measurement, so the known error doesn't cover it.", "The remaining notes are on the crystal's structure and ground state.", "The gap in r²SCAN+rVV10 is typically 20 to 30% too narrow, by our tests."], "caution": "Some of these results are doubtful; see the notes after them.", "values": {"sites": {"Hg": {"Vzz_1e21_V_per_m2": -6.97, "asymmetry": 0.77, "Vzz_axis": "at 68° to its shortest bond (to S)", "isotope": "201Hg", "quadrupole_coupling_size_MHz": 65.2, "highest_NQR_line_MHz": 35.7}, "Ga": {"Vzz_1e21_V_per_m2": 1.74, "asymmetry": 0.71, "isotope": "69Ga", "quadrupole_coupling_size_MHz": 7.2, "highest_NQR_line_MHz": 3.9}, "Al": {"Vzz_1e21_V_per_m2": -0.73, "asymmetry": 0.99, "isotope": "27Al", "quadrupole_coupling_size_MHz": 2.59, "highest_NQR_line_MHz": 0.687}, "Se": {"Vzz_1e21_V_per_m2": -15.5, "asymmetry": 0.59}, "S": {"Vzz_1e21_V_per_m2": -8.38, "asymmetry": 0.52, "isotope": "33S", "quadrupole_coupling_size_MHz": 14.1, "highest_NQR_line_MHz": 7.34}}}, "structure": {"cell": {"a": 7.913, "b": 10.413, "c": 5.618, "beta": 133.74}, "sites": [["Hg", "2a", 0, 0, 0], ["Ga", "2a", 0, 0.5031, 0], ["Al", "2b", 0, 0.7436, 0.5], ["Se", "4c", 0.2194, 0.358, 0.4617], ["S", "4c", 0.2215, 0.6371, 0.9852]], "relaxed_in": "r²SCAN+rVV10", "starting_structure": "a calculated one from the Open Quantum Materials Database"}, "ground_state": {"method": "r²SCAN+rVV10", "program": "dft", "energy_above_hull_meV_per_atom": 31, "magnetic_order": "none"}, "notes_on_the_results": {"notes": ["Where the asymmetry is near 1, Vzz's sign and axis say little."]}, "run_times": {"this_property": ["r²SCAN+rVV10 single point with electric field gradients (7 atoms, 245 k-points): 50 s on 4 vCPUs (Intel Xeon)."]}}